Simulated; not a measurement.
{"formula": "K2Fe(SeO4)2·2H2O", "space_group": "P-1", "property": "effective masses", "method": {"name": "r²SCAN+U without spin–orbit coupling or phonons, as the bare bands' conductivity masses, averaged over each edge's carriers at 300 K", "program": "The DFT code and BoltzTraP2 26.3.1"}, "notes": ["A carrier's mass is the harmonic mean over directions.", "The distance to the next band is the least at one k-point, among the states within 0.1 eV of the edge.", "The moments are held in their order, which a real crystal may have lost at 300 K. Another order, even of nearly the same energy, can halve or double a heavy mass.", "Values are capped at 50 mₑ. A heavier mass is only rough, and the interpolation's noise can make it far too light.", "These masses can depend strongly on the U, and with the same U two codes differed by a quarter in one of our tests. Real carriers in such a crystal may hop as small polarons, which are left out.", "The remaining notes are on the crystal's structure and ground state.", "In our tests on oxides, the gap in r²SCAN with a U missed measured ones by 0.5 eV on average, and was about as often too wide as too narrow.", "r²SCAN+U can choose the wrong magnetic order, or give one to a crystal that really has none."], "caution": "Some of these results are doubtful; see the notes after them.", "structure": {"cell": {"a": 5.605, "b": 6.526, "c": 7.471, "alpha": 110.66, "beta": 96.85, "gamma": 105.08}, "sites": [["K", "2i", 0.281, 0.681, 0.2611], ["Fe", "1a", 0, 0, 0], ["H", "2i", 0.132, 0.9868, 0.6824], ["H", "2i", 0.15, 0.156, 0.394], ["Se", "2i", 0.3635, 0.6939, 0.7725], ["O", "2i", 0.0352, 0.009, 0.2936], ["O", "2i", 0.146, 0.7233, 0.9054], ["O", "2i", 0.2701, 0.4251, 0.6135], ["O", "2i", 0.3671, 0.2553, 0.0753], ["O", "2i", 0.397, 0.8765, 0.6644]], "relaxed_in": "r²SCAN+U (U = 2.5 eV on Fe)", "starting_structure": "a calculated one from the Open Quantum Materials Database"}, "values": {"electron_mass_mₑ": 0.6, "electron_masses_by_direction_mₑ": {"at 14° from a": 0.54, "at 13° from [111]": 0.59, "along [01−1]": 0.69}, "electron_density_of_states_mass_mₑ": 0.59, "effective_density_of_conduction_states_at_300_K_per_cm3": 1.1e+19, "distance_to_the_next_conduction_band_of_its_spin_eV": 1.04, "hole_mass_mₑ": "over 50", "hole_masses_by_direction_mₑ": {"at 21° from [110]": "over 50", "at 22° from [1−10]": "over 50", "at 13° from c": "over 50"}, "hole_density_of_states_mass_mₑ": 26, "effective_density_of_valence_states_at_300_K_per_cm3": 3.3e+21, "distance_to_the_next_valence_band_of_its_spin_eV": 1.29}, "ground_state": {"method": "r²SCAN+U", "program": "dft", "energy_above_hull_meV_per_atom": 20, "magnetic_order": "antiferromagnetic"}, "notes_on_the_results": {"notes": ["Holes: 480 mₑ at 21° from [110], 1600 at 22° from [1−10] and 2200 at 13° from c, with a harmonic mean of 950. Their density-of-states mass, with all bands and valleys, is 26.0 mₑ. At the edge's own wavevector, the next band of its spin lies 1.29 eV lower. Among the states within 0.1 eV of the edge, that vertical distance is no smaller.", "The magnetic cell is twice as large as the crystal's primitive cell. That folds the bands, so the next band can be the same one, brought from another wavevector."], "on_the_method": {"known_error": "We have no test on magnets or on bands as narrow as its holes', whose masses depend strongly on the functional and the U, and whose real carriers often hop as small polarons."}}, "run_times": {"this_property": ["r²SCAN+U single point with band energies, 6 runs (38 atoms, 100 k-points, spin-polarised): from 37 s (bands at 61 k-points) to 4.0 min (bands at 320 k-points) on 16 vCPUs, summing to 13 min.", "BoltzTraP2, band interpolation and Boltzmann transport (38 atoms, 4 bands, 444 irreducible k-points): 5 s on 4 vCPUs (AMD EPYC).", "Together these used 3.4 vCPU-hours."]}}